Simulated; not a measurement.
{"formula": "GaAs", "crystal": "GaAs", "space_group": "F-43m", "property": "how much a point defect lowers the lattice thermal conductivity", "of": {"defect": "Si between the atoms", "charge": 2, "unpaired_electrons": 0, "masses_amu": {"Si": 28.1}, "1e20_per_cm3_as_percent_of_the_atoms": 0.23}, "series": ["Defects between the atoms in GaAs, at a charge of +2, as scatterers of heat", "Si between the atoms in GaAs, at each charge, as a scatterer of heat", "Si between the atoms in different crystals, at a charge of +2, as a scatterer of heat"], "method": {"programs": "VASP 6.6.1 for the forces, phono3py 4.13 for three-phonon scattering and the Boltzmann equation, FourPhonon 1.3 for four-phonon scattering, and our own scripts for the sum over the three lowest branches, isotope scattering (by Tamura's formula), relaxations, force constants and T-matrix", "steps": ["The defect's spin and starting structure were taken from a separate search of ours in VASP, among several structures. ", "It was relaxed in r²SCAN in supercells of 64 and 216 sites, and from r²SCAN's structure in HSE06 and in PBEsol in 64, each at that method's own lattice constants, in a uniform background charge. Since one k-point can distort a defect in the small supercell, r²SCAN relaxed it there with 4 symmetric ones, and the force that one alone then leaves was taken out of the other two methods' relaxations. Its distances and stretching constants are given for the large supercell in r²SCAN, and for the small one in the other two.", "In each of those, force constants were calculated for the guest and its first neighbours, and for any far-moved or spin-bearing atoms and their neighbours, by moves of ±0.02 Å, with symmetry used for equivalent atoms. HSE06 and PBEsol take the change from the small supercell to the large one from r²SCAN. Further out, to about 11 Å, the change in the force constants comes from the defect's strain and the pure crystal's third-order constants.", "Each phonon's rate of scattering is the T-matrix's, which holds to all orders for one defect in an endless crystal (after Mingo and others, 2010). It's averaged over the defect's orientations, multiplied by the concentration, and added to the phonon's other rates. A rate that is given for a frequency is a weighted mean over the phonons within about 12% of it, each scaled to it as the fourth power (or within about 20% and as the square, for the pure crystal's). So near a sharp resonance it can be far from the rate at that very frequency. Mass and bonds interfere, so their separate parts don't add up to the whole. A resonance here is a frequency at which one scattering channel's phase shift rises through an odd multiple of π/2, where that channel scatters as strongly as it can. It may be sharp or very broad, and is counted only if the shift goes on by at least 0.1π before it falls back. The shifts are found with the crystal's spectrum smoothed over about 0.2% of its highest frequency, so a resonance that needs a sharper feature of that spectrum, such as a flat band's edge, isn't counted. In 200 tests on coarser grids of frequencies and wavevectors, 96% gave the same result within 3%. In the others the lowest resonance moved by up to 60%, or was found on only one grid.", "The pure crystal was relaxed in each method, at 0 K and with no thermal expansion. HSE06's was relaxed in r²SCAN with the hybrid's change in the forces and stress added, as found in a supercell of 64 atoms.", "Its harmonic force constants come from moving each atom by ±0.02 Å, in r²SCAN in a supercell of 216 atoms. HSE06's and PBEsol's are those, plus the method's own difference from r²SCAN in 64 atoms. Each supercell has one k-point, away from Γ, and a cutoff of 420 eV. The host's Ga has its d shell in the PAW core. The dipoles' long-range part has VASP's Born charges in PBEsol, and the electronic permittivity in r²SCAN from our DFT code. It's multiplied by 1.01 in HSE06 and 0.88 in PBEsol, as fitted to their distant force constants.", "Its third- and fourth-order constants were fitted to the forces in small, randomly shaken supercells, in r²SCAN and in PBEsol. HSE06 has no fit of its own. It takes r²SCAN's, with the third order multiplied by 1.03, the ratio of the two methods' cubic forces in one shaken supercell.", "The conductivity is the lattice's alone, with three-phonon, four-phonon and natural isotope scattering, and is a mean over directions unless one is named. Relaxation times were summed over a mesh of 29,791 wavevectors, except in the three lowest branches, which our own script summed over 6,000 distinct ones that crowd towards Γ. There the three- and four-phonon rates are interpolated, with the three-phonon ones near Γ calculated on meshes two and four times as fine. For longer waves than were calculated, both are taken to fall as the square of the frequency. What the full solution of the Boltzmann equation adds to the relaxation times' result was taken from a mesh of 9,261 wavevectors, and the tunnelling between branches was added."], "known_error": "This method missed our pass mark against measurements at 300 K. For 11 impurities that give few free carriers, r²SCAN's added thermal resistivity is typically off by a factor of 1.6, either way, where the mark was 1.5. The worst three are off by 2.5 to 3, and the conductivity itself typically by 22%. Of 21 pairs of their samples that differ clearly, 15 are in the right order. A twelfth impurity gave no result. No interstitial is in that check. It's much worse for dopants that give free carriers. For five in Si, 3C-SiC and GaN, the measured added resistivity is typically four times r²SCAN's, and can be far more, probably because the carriers' own scattering is left out. So these values aren't those of a crystal with that many free carriers. The change in the force constants is cut off beyond the nearest atoms, in every method alike. Against r²SCAN's own forces for a frozen sound wave, on ten dopants, that put the bonds' part of the scattering off by about 10% in the middle of the acoustic band, and by a typical factor of 1.5 (2.7 at worst) at the lowest frequencies tested, either way. Against published calculations of 12 defects, r²SCAN's added resistivity is within 40% for nine. For three shallow dopants it's about two to four times smaller than theirs, which we haven't explained."}, "structure": {"host": {"sites_in_r²SCAN": [["Ga", "4a", 0.0, 0.0, 0.0], ["As", "4c", 0.25, 0.25, 0.25]], "starting_structure": "a measured one from the Crystallography Open Database"}, "the_guest's_place_in_r²SCAN_as_fractions_of_the_cell": [0.5, 0.0, 0.0], "nearby_atoms_in_r²SCAN_in_Å_from_the_guest_with_x_along_a_and_y_in_the_plane_of_a_and_b": [["Si", 0.0, 0.0, 0.0], ["As", -1.44, 1.45, 1.44], ["As", 1.45, -1.44, 1.44], ["As", -1.44, -1.44, -1.45], ["As", 1.45, 1.45, -1.45], ["Ga", -2.97, 0.0, 0.0], ["Ga", 0.0, 0.0, 2.97], ["Ga", 0.0, -2.97, 0.0], ["Ga", 0.0, 2.98, 0.0], ["Ga", 2.98, 0.0, 0.0], ["Ga", 0.0, 0.0, -2.98]]}, "notes": {"on all the methods": ["These values are for this defect alone, spread at random, with no clusters or precipitates. The higher concentrations may be far more than the crystal can dissolve.", "A charged defect comes with free carriers or with other defects that balance its charge, and their own scattering is left out, as is any heat that carriers conduct. For a shallow dopant, the free carriers can scatter more than the dopant does.", "The charge's pull on the ions is included only within the supercell. In 16 tests in r²SCAN, carrying it on to 11 Å by Coulomb's law typically raised the added resistivity by about 10% (from −4 to +21%), so it's probably a little low here, unless other charges screen that pull. The rates at the lowest frequencies typically rose by half, and at most nearly threefold, while some others fell. In 56 more tests it moved the lowest resonance by over 10% in about a tenth, and at most by a factor of two.", "Spin–orbit coupling is left out.", "In r²SCAN, the added resistivity at 1e20 per cm³ changes by 1% without the finest mesh of wavevectors, by relaxation times.", "In the small supercell, one k-point leaves a force of up to 0.12 eV/Å in r²SCAN on the structure that was relaxed with several. So the defect feels its periodic images strongly there, and the other methods' differences from r²SCAN are less sure.", "The pure crystal's own force constants and scattering rates were calculated once beforehand, in 113 core-hours, which the runs below leave out.", "VASP prints its BRMIX warning once in a charged cell's first, rough run, since that starts from neutral atoms' density. That one is harmless."], "on PBEsol": ["Left free, it lost some of the symmetry of r²SCAN's structure in the small supercell, but gained under 1 meV by that. The single k-point lacks that symmetry too and is the likely cause, so it was relaxed again with the symmetry held, and that is the structure used."]}, "run_times": ["r²SCAN relaxation in VASP, 2 runs (65 to 217 atoms): 377 to 889 s each on 32 vCPUs (AMD EPYC).", "r²SCAN relaxation in VASP (65 atoms): 74 s on 16 vCPUs (AMD EPYC).", "r²SCAN force constants in VASP (65 atoms): 647 s on 16 vCPUs (AMD EPYC).", "the change in the force constants, and the supercell's stability, 4 runs: 2 s each on 4 vCPUs (AMD EPYC).", "r²SCAN force constants in VASP, 3 runs (217 atoms): 1,120 to 1,414 s each on 32 vCPUs (AMD EPYC, Intel Xeon).", "the T-matrix, and the Boltzmann equation in phono3py, 3 runs: 276 to 441 s each on 16 vCPUs (Intel Xeon).", "the scattering's phase shifts, for any resonances, 3 runs: 81 to 95 s each on 16 vCPUs (AMD EPYC, Intel Xeon).", "HSE06 relaxation in VASP (65 atoms): 343 s on 16 vCPUs (Intel Xeon).", "HSE06 force constants in VASP (65 atoms): 1,739 s on 16 vCPUs (AMD EPYC).", "PBEsol relaxation in VASP, 2 runs (65 atoms): 38 to 80 s each on 16 vCPUs (AMD EPYC).", "PBEsol force constants in VASP (65 atoms): 266 s on 16 vCPUs (Intel Xeon)."]}